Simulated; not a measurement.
{"fragment": "Ni(CH2CHCH2)", "formula": "NiC3H5", "face": "NiAl(110)", "about": "Part of a network of reactions for the thermal atomic layer deposition of NiAl on itself. The slab was cut from the crystal at rev-vdW-DF2's lattice (a = 2.881 Å), and is 6.2 Å thick, with its lowest 50% of atoms held and Al and Ni outermost. In rev-vdW-DF2 it had the lowest surface energy of 8 endings of 5 low-index faces that aren't polar, each in its smallest cell, at chemical potentials midway between those of the film's equilibria with its two neighbouring solids. In rev-vdW-DF2's tests of this slab with Cl, CO and an adatom, a finer k-mesh than the energies' moved an energy of adsorption by up to 0.02 eV (1.2%), a wider cell (where the site was the same) by 0.01 eV (1.1%), and more held layers by 0.04 eV (2.9%), where the percentages are of those energies' mean size.", "method": "Plane-wave PAW DFT. rev-vdW-DF2 made the structures and vibrations, from starts that learned potentials proposed, and r²SCAN+rVV10, optB88-vdW and RPBE are single points on those structures. optB88-vdW is close kin to rev-vdW-DF2, so their agreement shows little, and RPBE has no dispersion, so it binds large fragments too weakly. A star marks what is adsorbed. Each fragment is alone in its cell on a clean face, where a film that grows is crowded and rough. Energies are electronic, with no zero-point energy unless they say so. The slab is Al32Ni32, with its lowest 32 atoms held, in a cell of 0.94 nm² by 22.5 Å, with a dipole correction. Its k-mesh is 2×2 shifted for structures and 3×3 for energies, which are extrapolated from a Gaussian smearing of 0.2 eV. Each energy had a search for lower electronic states. rev-vdW-DF2's also tested for a magnet, and the other methods have spin only where it found one. Free molecules and solids were relaxed in rev-vdW-DF2 too, in cells and meshes of their own, and each method has one cutoff for them and the slab. Atoms count as bonded within 1.22 times the sum of their covalent radii plus 0.1 Å, and hollows of different stacking aren't told apart. Wavenumbers are with the slab held still, so by the reduced mass the stretch of a bond to one of its atoms is too low, by up to about half where that atom is much the lighter.", "search": "The learned potential PET-MAD relaxed 112 starts, which were made by docking it at random sites. It then tried 64 changes to the lowest. Another learned potential relaxed 144 more starts. DFT relaxed 5 of the proposed structures.", "known_errors": ["Against 9 binding energies of H, O and small molecules on Ru, Rh and Ir, derived from measurements, the mean absolute error was 0.33 eV (29% of the mean size) in rev-vdW-DF2, 0.49 (43%) in r²SCAN+rVV10, 0.33 (29%) in optB88-vdW and 0.29 (25%) in RPBE. In rev-vdW-DF2, all of them were too strong. RPBE's error is mostly that of NH₃ and two alkanes, which it binds too weakly or not at all. In rev-vdW-DF2, 7 differences between them of over 0.2 eV (0.61 on average) were 25% off, and 100% had the right sign. So rev-vdW-DF2 missed our pass mark (0.2 eV and 25%, with differences under 50% off and 85% right in sign). Trends between faces are barely tested. No measured case had a halogen, a precursor or a large ligand, or was on Mo or a compound.", "In all 26 whole reactions that were checked against tabulated enthalpies (of metal halides, carbonyls and RuO₄), all four methods put the way from the gaseous precursor to the film too far uphill, by a mean 1.6 to 1.9 eV a molecule (47% to 57% of the mean size). Their spread doesn't show this error, and how it's shared among the steps is unknown.", "A random 75 early fragments were searched again, about three times as hard and from another seed. In rev-vdW-DF2 that found a state over 0.1 eV lower (3% of a mean formation energy) in 6 of them, by at most 0.8 eV. The larger ones among them had had about 50 to 65 starts on PET-MAD, where later ones have 112."], "formation_energy_eV": {"reaction": "Ni(solid) + 3 CH4(g) → Ni(CH2CHCH2)* + 3.5 H2(g)", "rev-vdW-DF2": 3.0, "r²SCAN+rVV10": 3.36, "optB88-vdW": 2.93, "RPBE": 3.72, "range": "0.79 eV, 24% of their mean size (0.43 eV without RPBE)", "signs": "agree"}, "in_rev-vdW-DF2": {"bonded": "Ni to 2 Al and 2 Ni", "bonds_to_the_slab_Å": {"Ni1–Ni(s)": [2.35, 2.39], "Ni1–Al(s)": [2.46, 2.46]}, "own_bonds_Å": {"Ni1–C2": 2.07, "C2–H3": 1.09, "C2–H4": 1.1, "Ni1–C5": 2.0, "C2–C5": 1.41, "C5–H6": 1.09, "Ni1–C7": 2.07, "C5–C7": 1.41, "C7–H8": 1.09, "C7–H9": 1.1}, "bader_charge_e": -0.6, "bader_charges_e": {"Ni1": -0.4, "C2": -0.16, "H3": 0.04, "H4": 0.04, "C5": -0.07, "H6": 0.04, "C7": -0.16, "H8": 0.04, "H9": 0.04}, "work_function_eV": {"clean": 4.89, "with_it": 4.44}, "d_band_centre_of_the_bonded_atoms_when_clean_eV": -1.53, "largest_move_of_a_slab_atom_Å": 0.21, "wavenumbers_cm-1": "46 55 65 121 134 145 303 353 405 458 649 717 845 871 902 954 997 1201 1204 1375 1447 1476 3012 3016 3040 3112 3113", "poses_and_their_eV_above_it_on_the_structures_mesh": [["Ni to 2 Al and 2 Ni", 0.0], ["Ni to 2 Al and 2 Ni", 0.03], ["Ni to 2 Al and 1 Ni", 0.17]], "structure_Å": "Ni1 0.00 0.00 1.54; C2 -1.14 0.52 3.18; H3 -2.23 0.60 3.19; H4 -0.60 1.44 3.46; C5 -0.52 -0.74 3.33; H6 -1.15 -1.63 3.30; C7 0.88 -0.89 3.18; H8 1.32 -1.89 3.19; H9 1.55 -0.07 3.46; Al(s) -1.64 1.15 0.11; Al(s) 1.63 -1.17 0.11; Ni(s) 0.93 1.32 -0.17; Ni(s) -0.97 -1.37 -0.16"}, "run_times": ["a search for a fragment's poses with the learned potential PET-MAD (73 atoms): 301 s on 16 vCPUs (AMD EPYC).", "relaxations with a learned potential, and not DFT (73 atoms): 21 s on one shared H100.", "rev-vdW-DF2 relaxation of a slab, 6 runs (64 to 73 atoms): 23 to 193 s each on 16 vCPUs (AMD EPYC).", "rev-vdW-DF2 single point on a slab, with a search for lower electronic states, 3 runs (64 to 73 atoms): 11 to 162 s each on 16 vCPUs (AMD EPYC).", "r²SCAN+rVV10 single point on a slab, with a search for lower electronic states, 2 runs (64 to 73 atoms): 71 to 98 s each on 16 vCPUs (AMD EPYC).", "optB88-vdW single point on a slab, with a search for lower electronic states, 2 runs (64 to 73 atoms): 18 to 32 s each on 16 vCPUs (AMD EPYC).", "RPBE single point on a slab, with a search for lower electronic states, 2 runs (64 to 73 atoms): 17 to 28 s each on 16 vCPUs (AMD EPYC).", "rev-vdW-DF2 force constants of an adsorbate by finite differences in the DFT code, 2 runs (73 atoms): 293 to 315 s each on 16 vCPUs (AMD EPYC)."]}